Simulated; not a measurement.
{"formula": "K2PuCl4F2", "space_group": "P-1", "property": "Bader charges", "method": {"name": "r²SCAN+U (U = 1 eV on Pu), with Bader's analysis of the density", "program": "our DFT code", "known_error": "In our tests on over 100 crystals, our DFT code's and VASP's mean charges of an element differed by 0.01 e in the median, and by about 0.3 e at most, in perchlorates, where our DFT code's match a calculation with all the electrons."}, "notes": ["A Bader charge is not an oxidation state: in a salt it's usually smaller, and in an alloy it also counts how the atoms share the space.", "Our own script averages the atoms' charges, and gives any maximum of the density on a bond between two like atoms of a non-metal or metalloid to those atoms.", "The values leave out spin–orbit coupling.", "The remaining notes are on the crystal's structure and ground state.", "An order of f orbitals can distort a crystal far more here than it really does.", "r²SCAN+U can choose the wrong magnetic order, or give one to a crystal that really has none."], "caution": "The crystal's structure or ground state is in some doubt; see the notes after the results.", "values": {"mean_charges_e": {"K": 0.89, "Pu": 2.48, "Cl": -0.7, "F": -0.73}, "mean_basin_volumes_Å3": {"K": 21.1, "Pu": 17.6, "Cl": 34.5, "F": 17.1}}, "structure": {"cell": {"a": 5.815, "b": 6.589, "c": 6.648, "alpha": 68.55, "beta": 86.16, "gamma": 77.94}, "sites": [["K", "2i", 0.3661, 0.3808, 0.2852], ["Pu", "1a", 0, 0, 0], ["Cl", "2i", 0.1735, 0.3588, 0.784], ["Cl", "2i", 0.2461, 0.9132, 0.3495], ["F", "2i", 0.2801, 0.7713, 0.9339]], "relaxed_in": "r²SCAN+U (U = 1 eV on Pu)", "starting_structure": "a calculated one, made by putting other elements into a structure from the Materials Project or the Crystallography Open Database and relaxing it with the learned potential PET-OMat"}, "ground_state": {"method": "r²SCAN+U", "program": "our DFT code", "energy_above_hull_meV_per_atom": 30, "magnetic_order": "ferromagnetic", "kind_of_order_is_decided_in_this_method": false}, "notes_on_the_results": {"notes": ["The remaining notes are on the crystal's structure and ground state.", "The crystal's relaxation moved far from the starting structure.", "The crystal's relaxation began in space group C2/m with 9 atoms in the primitive cell, and didn't keep that symmetry.", "The ground state's moments on plutonium are the spins alone, without the orbital moments that spin–orbit coupling brings. The real moments on plutonium, and their order, may be quite different, or they may vanish.", "The magnetic order is undecided, since the lowest states are too close to rank with confidence.", "The gap depends on the order: in r²SCAN+U and on the same k-points, another state, with opposed spins and no net moment, has a gap that is 0.06 eV wider."]}, "run_times": {"this_property": ["Our DFT code, r²SCAN+U single point with Bader charges (9 atoms, 200 k-points, spin-polarised): 35 s on 16 vCPUs (AMD EPYC)."]}}